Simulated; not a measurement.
{"property": "core-level binding energies and their shifts (XPS)", "surface": "amorphous Al₂O₃ with 7.2 F per nm²", "species": "NH3 (ammonia), adsorbed whole. Its N is bonded to 1 Al of the surface. Within the slab 1 Al–F bond opened.", "structure_from": "r²SCAN+rVV10 in our DFT code relaxed it, after a search with a learned potential. It's the lowest structure found in which the adsorbate stays whole, and its reactions, which may lead lower, weren't searched for. In that functional it lies at -1.74 eV from the clean slab and the free adsorbate.", "series": ["Core levels after adsorption of the hydrides of C, N, O and F on amorphous Al₂O₃ with 7.2 F per nm², changing the element", "Core levels after adsorption of the hydrides of group 15 on amorphous Al₂O₃ with 7.2 F per nm², changing the element", "Core levels after adsorption of NHx on amorphous Al₂O₃ with 7.2 F per nm², changing the number of H", "Core levels after adsorption of NH3 on amorphous Al₂O₃, changing how the surface is ended"], "slab": "The slab was cut from a glass that the learned potential PET-MAD-S 1.6 quenched from the melt, and that r²SCAN+rVV10 relaxed to zero stress. Its lower part is held, and carries three split water molecules. That potential placed the water, and annealed the slab, and r²SCAN+rVV10 then chose among several forms. The top's F atoms took the places of the hydroxyls from four split water molecules. Here its cell has 36 Al, 53 O, 8 F, 9 H and N in all, on 1.11 nm², which makes 0.90 of the added species per nm². This is one patch of 1.1 nm² of one glass, whose sites differ from each other and from other patches'. The clean face is metastable, as a rearranged form of a slab of 103 atoms lies about 1.2 eV lower in r²SCAN+rVV10.", "definition": "A binding energy is the energy that takes one electron out of that atom's core shell, with the other electrons relaxed and the nuclei held, as in the main line of an X-ray photoelectron spectrum (XPS). It counts from the clean face's vacuum level, with the substrate's own lines held where they are on the clean face, as spectra are aligned in practice. A measured spectrum counts from the sample's Fermi level, and so lies several eV lower, so it's the distances between the lines here, the substrate's included, that compare with one. A shift is this line less the other, so that a positive one is a higher binding energy. Its initial-state part is the change in the depth of the shell's Kohn–Sham level without a hole, and its final-state part is the rest, which is negative where the hole is better screened. Satellites, multiplets and vibrations are left out.", "method": "Plane-wave PAW DFT in VASP 6.6.1, in r²SCAN, HSE06 and PBEsol, all on that one structure, with a cutoff of 450 eV, real-space projectors, Gaussian smearing of 0.05 eV, the Γ point, and the Coulomb kernel cut off across the vacuum. The PAW files are Al_GW, O, F, H and N_GW. Each energy is the difference of two self-consistent total energies, with and without the hole (ΔSCF). The hole is spherical and has no spin, and the rest of the core is frozen. The runs have no spin. The electron leaves the slab. Our own classical correction turns the thin slab, with a hole in every cell, into a thick solid with one hole. It treats the hole as a charge in a layered dielectric (after Komsa and Pasquarello, Phys. Rev. Lett. 110, 095505, 2013), whose permittivity is the slab's own answer to a field in r²SCAN. With a hole the bands' fillings are held, with few or no empty bands, so VASP's warnings of too few bands and of their order are expected. The energy is minimised until a step gains under 3 meV, or for at most 16 steps (twice, if those still gain over 30), in PBEsol from the ground state's orbitals, and then in each other functional from the last one's. That aims at the state which grows out of the ground state, though where the hole pulls an empty level down, electrons can drift into it. Charges are Bader's, from critic2, and count the hole's own. They're only a rough guide to a shift, since a hole makes its atom's basin swell, and the border between two atoms of one element moves easily. So a species' gain of Bader electrons overstates what the hole draws from the slab, most of all where its atom is bonded to the surface. A bond here is a distance within about 0.4 Å of the sum of two covalent radii.", "scale": "The calculation gives only differences, so each functional is made to match one measured line of each element, which no shift depends on: N 1s at 405.52 eV in NH3 gas (as given by Jana and Herbert, 2023); Al 2p3/2 at 72.7 eV from the Fermi level in aluminium (as given by Preobrajenski et al., 2021), with HSE06 made to match r²SCAN on AlCl3 gas instead; F 1s at 694.31 eV in HF gas (as given by Beach, 1985); O 1s at 539.9 eV in H2O gas (as given by Ozaki et al., 2016). ", "known_errors": "Our lab check was on OH, water and small molecules on oxides, half of them on TiO₂. r²SCAN missed 14 measured shifts between two lines of one element in one sample by 0.30 eV on average, or 11% of their mean size (HSE06 by 0.31 eV and PBEsol by 0.29 eV), and by 1.1 at most, and had the right sign in 14 of the 14 of 0.2 eV or more. It missed 4 distances between lines of unlike elements by 0.34 eV on average, or 0.16% (HSE06 by 0.26 eV and PBEsol by 0.53 eV), and by 0.5 at most. That met our own marks. It had no case like this one, with such a species on this sort of substrate, so these values' errors may be larger. The scale of Al is set in a metallic crystal, and carries over to other materials less well. On such scales r²SCAN's binding energies of gases were off from measurements by -0.1 to +0.1 eV for Sn, -1.2 to -0.3 eV for Ti, -1.1 to -0.3 eV for Cr, +0.3 to +0.4 eV for Fe and +0.2 to +0.9 eV for Co (at most 0.3%), and no other element was tested. A distance between such a line and another element's has that error too, and shifts between like compounds should be surer. On the molecules by which we chose the PAW files, r²SCAN's shifts differed on average from those of all-electron PySCF, whose whole core relaxes, by 0.04 eV for N (1%; 8 molecules; 0.02 eV in the final-state part alone), 0.15 eV for Al (6%; 6 molecules; 0.09 eV in the final-state part alone), 0.03 eV for F (3%; 8 molecules; 0.01 eV in the final-state part alone) and 0.03 eV for O (2%; 8 molecules; 0.05 eV in the final-state part alone). In tests on a few insulators and semiconductors, a line moved by 0.03 eV on average and 0.16 at most with the holes twice as far apart, at the same coverage (21 holes, in PBEsol); by 0.03 eV on average and 0.10 at most with a thicker slab (9 holes, in PBEsol); by 0.01 eV on average and 0.08 at most with a finer k-mesh (15 holes, in PBEsol); by 0.03 eV on average and 0.13 at most with a cutoff of 600 eV and exact projectors (9 holes, in r²SCAN). Between our thin slabs of one compound, the distance of the substrate's own lines from each other varies by up to about 0.4 eV (0.7 in SrTiO₃). No shift of a surface species from a free molecule was checked against measurements, and such a one also has the error of the face's vacuum level. The lines are for this coverage, and include the field of the species in the other cells. In three PBEsol tests outside metals, a quarter of the coverage moved a line by 0.14 to 0.37 eV, or 14 to 27% of the species' change to the vacuum level. A line also depends on its structure: bonds 0.02 Å shorter moved one molecule's Hf 4f by 0.22 eV.", "substrate": {"about": "Its own lines are of a hole on one atom near the clean slab's middle, which is only 5 Å under its outermost atoms, moved by their initial-state shifts to the mean of that element's atoms there.", "binding_energy_eV": {"Al 2p3/2": {"r²SCAN": 81.18, "HSE06": 81.2, "PBEsol": 80.92}, "O 1s": {"r²SCAN": 537.72, "HSE06": 537.72, "PBEsol": 537.74}}, "standard_deviation_of_those_atoms'_levels_in_r²SCAN_eV": {"Al": 0.41, "O": 0.36}, "electronic_permittivity_in_the_slab's_middle_in_r²SCAN": 2.7, "change_of_the_vacuum_level_from_the_clean_face's_in_r²SCAN_eV": -0.77}, "lines": [{"line": "N 1s", "atom": "N1", "which_is": "N in NH3, bonded to 3 H, and to Al of the surface", "atoms_like_it_with_itself": 1, "bond_lengths_ang": {"H": [1.02, 1.02, 1.02], "surface Al": [2.0]}, "height_over_the_clean_face's_outermost_heavy_atom_ang": 0.3, "binding_energy_eV": {"r²SCAN": 407.85, "HSE06": 407.93, "PBEsol": 407.75}, "shifts": [{"from": "free NH3's N bonded to 3 H", "eV": {"r²SCAN": 2.33, "HSE06": 2.41, "PBEsol": 2.23}, "initial-state_part_in_r²SCAN_eV": 3.47, "final-state_part_in_r²SCAN_eV": -1.14}], "in_r²SCAN": {"bader_charge_without_and_with_the_hole_e": [-1.37, -1.43], "species'_gain_of_bader_electrons_with_the_hole": 0.12, "correction_for_the_hole's_images_already_included_eV": 3.02}}, {"line": "Al 2p3/2", "atom": "Al2", "which_is": "surface Al bonded to F and 4 O, and to N of the species", "atoms_like_it_with_itself": 1, "bond_lengths_ang": {"F": [1.83], "O": [1.84, 1.87, 1.93, 2.17], "species N": [2.0]}, "height_over_the_clean_face's_outermost_heavy_atom_ang": -1.7, "binding_energy_eV": {"r²SCAN": 81.73, "HSE06": 81.72, "PBEsol": 81.41}, "shifts": [{"from": "the substrate's own line", "eV": {"r²SCAN": 0.55, "HSE06": 0.52, "PBEsol": 0.49}, "initial-state_part_in_r²SCAN_eV": 0.36, "final-state_part_in_r²SCAN_eV": 0.19}], "in_r²SCAN": {"bader_charge_without_and_with_the_hole_e": [2.52, 2.95], "correction_for_the_hole's_images_already_included_eV": 2.71}}, {"line": "F 1s", "atom": "F3", "which_is": "surface F bonded to Al", "atoms_like_it_with_itself": 1, "bond_lengths_ang": {"Al": [1.67]}, "height_over_the_clean_face's_outermost_heavy_atom_ang": 0.3, "binding_energy_eV": {"r²SCAN": 691.42, "HSE06": 691.37, "PBEsol": 691.38}, "in_r²SCAN": {"bader_charge_without_and_with_the_hole_e": [-0.86, 0.0], "correction_for_the_hole's_images_already_included_eV": 2.96}}, {"line": "Al 2p3/2", "atom": "Al4", "which_is": "surface Al bonded to F and 3 O", "atoms_like_it_with_itself": 1, "bond_lengths_ang": {"F": [1.65], "O": [1.76, 1.85, 1.85]}, "height_over_the_clean_face's_outermost_heavy_atom_ang": -1.6, "binding_energy_eV": {"r²SCAN": 81.08, "HSE06": 81.11, "PBEsol": 80.83}, "shifts": [{"from": "the substrate's own line", "eV": {"r²SCAN": -0.1, "HSE06": -0.09, "PBEsol": -0.09}, "initial-state_part_in_r²SCAN_eV": -0.56, "final-state_part_in_r²SCAN_eV": 0.46}], "in_r²SCAN": {"bader_charge_without_and_with_the_hole_e": [2.5, 2.96], "correction_for_the_hole's_images_already_included_eV": 2.71}}], "agreement_of_the_functionals": {"shifts_whose_sign_they_agree_on": 2, "shifts_whose_sign_they_disagree_on": 0, "other_shifts_within_0.1_eV_of_zero_in_one_or_more": 1, "their_mean_span": "0.08 eV, or 8% of the shifts' mean size"}, "clean_face's_top_atoms'_binding_energies_in_r²SCAN_eV": ["F bonded to 2 Al, 0.0 Å deep: 692.31", "F bonded to 2 Al, 1.3 Å deep: 693.33", "Al bonded to 2 F and 2 O, 1.0 Å deep: 81.18", "Al bonded to 2 F and 2 O, 2.4 Å deep: 81.94", "F bonded to Al, 0.5 Å deep: 690.53", "F bonded to Al, 1.5 Å deep: 691.86", "Al bonded to 2 F and 3 O, 1.5 Å deep: 81.08", "Al bonded to F and 4 O, 2.0 Å deep: 82.10", "Al bonded to 4 O and 2 F, 2.7 Å deep: 81.97", "Al bonded to 4 O, 2.9 Å deep: 80.53", "Al bonded to 4 O, 2.7 Å deep: 81.53"], "structure": {"about": "In Å, with z along the outward normal. The atoms with lines are numbered, and the rest of the species and the slab's nearest atoms follow.", "cell_ang": [[10.363, 0.0, 0.0], [-0.074, 10.699, 0.0], [0.0, 0.0, 22.0]], "atoms": ["N1 0.00 0.00 0.00", "Al2 0.35 0.17 -1.96", "F3 1.17 -2.99 0.08", "Al4 0.63 -5.12 -1.87", "H 0.19 -0.98 0.25", "H 0.61 0.58 0.57", "H -0.95 0.20 0.28", "F 0.93 -5.95 -0.48", "Al 2.19 -2.75 -1.22", "O -0.45 -3.78 -2.27", "F 1.72 1.31 -1.53", "O -1.14 -0.83 -2.37", "O 2.21 -4.25 -2.29", "O -0.62 -6.18 -2.74", "O 1.45 -1.34 -2.04", "O -0.82 1.59 -2.55", "O 1.31 0.49 -3.88", "Al -1.56 -4.75 -3.45", "Al -2.16 0.47 -3.01", "F 3.79 -2.48 -0.84", "Al 2.24 -1.14 -3.70", "Al 2.66 1.51 -3.05", "Al -0.63 -2.29 -3.17", "O 1.61 -7.60 -3.42", "Al -0.18 -7.71 -3.45", "O -0.28 -4.89 -4.91", "O 0.74 -2.21 -4.29", "O 3.62 0.00 -2.93", "Al 3.51 -4.22 -3.62"]}, "run_times": ["the ground state of a slab in VASP, in PBEsol and then r²SCAN and then HSE06, with its answer to a field (107 atoms): 625 s on 16 vCPUs (AMD EPYC).", "a core hole of a slab in VASP, in PBEsol and then r²SCAN and then HSE06, 4 runs (107 atoms): 364 to 406 s each on 16 vCPUs (AMD EPYC)."]}